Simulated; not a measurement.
{"material": "amorphous Si₁₁As₆Se₈₃", "nominal_atomic_percent": {"As": 6.0, "Se": 83.0, "Si": 11.0}, "how_its_cells_were_made": "A learned potential (a NEP) cooled 6 melts of about 100 atoms (starting temperature 1200 K) at 0.7 K/ps, under 0.3 GPa, and another, PET-MAD, annealed them. VASP, in r²SCAN+rVV10 without spin, then relaxed each glass's atoms and volume at 0 K. The melts were cooled under a load, which was chosen to bring six trial glasses near their measured densities. So fast a quench leaves more disorder than a real glass has, and the composition may really crystallise or unmix.", "cell": "Number 3 of 6. One cell's values scatter about the glass's.", "atoms_in_the_cell": {"As": 6, "Se": 83, "Si": 11}, "structure": {"method": "A learned potential's quench, last relaxed in r²SCAN+rVV10 by our DFT code.", "cubic_cell_side_angstrom": 14.703, "positions_angstrom": {"As": [[6.9, 5.17, 3.61], [2.04, 4.18, 3.96], [5.78, 12.89, 13.2], [11.13, 5.99, 12.27], [1.24, 14.6, 14.16], [12.1, 11.05, 9.97]], "Se": [[4.55, 9.71, 8.92], [7.0, 7.49, 4.29], [3.24, 11.98, 2.84], [4.97, 5.55, 6.77], [6.29, 10.69, 12.37], [9.62, 1.28, 8.39], [13.02, 1.04, 6.89], [12.88, 9.06, 11.11], [2.29, 3.46, 7.37], [1.25, 7.85, 9.03], [10.92, 9.81, 3.46], [2.18, 11.31, 6.36], [1.61, 1.18, 7.27], [10.18, 8.99, 1.38], [10.73, 1.16, 6.34], [0.49, 2.36, 4.4], [1.73, 4.03, 1.57], [13.9, 5.92, 5.97], [3.3, 11.64, 8.42], [8.88, 2.29, 0.33], [0.08, 10.17, 3.72], [9.19, 13.77, 9.09], [8.95, 10.46, 4.55], [9.52, 9.33, 11.28], [4.35, 7.15, 11.36], [12.27, 4.32, 6.19], [5.69, 10.36, 5.22], [2.92, 8.16, 4.75], [12.16, 3.58, 3.88], [14.31, 5.45, 14.23], [13.58, 5.85, 12.06], [6.69, 6.56, 0.11], [4.71, 13.9, 5.66], [10.83, 6.57, 9.04], [5.55, 13.99, 9.64], [3.12, 0.63, 12.76], [9.13, 12.62, 5.4], [12.12, 13.53, 13.95], [7.01, 1.53, 13.85], [13.63, 9.5, 5.68], [8.7, 4.76, 6.45], [2.57, 6.12, 12.59], [10.73, 5.64, 14.64], [10.45, 11.93, 13.7], [6.5, 1.28, 10.32], [13.52, 13.11, 12.09], [0.04, 13.78, 4.26], [13.79, 13.59, 6.45], [2.01, 0.32, 1.69], [1.87, 6.97, 3.01], [7.89, 10.97, 10.66], [7.07, 11.26, 1.49], [10.98, 10.19, 7.95], [8.04, 0.52, 11.94], [14.1, 7.55, 0.63], [13.33, 1.79, 1.19], [3.68, 2.84, 13.06], [13.64, 12.11, 3.06], [4.11, 2.91, 4.07], [14.46, 1.81, 13.81], [11.53, 9.94, 14.46], [1.86, 9.99, 11.72], [8.23, 14.43, 4.14], [14.66, 1.54, 10.54], [9.95, 3.31, 3.28], [10.38, 3.71, 11.79], [5.98, 14.14, 3.65], [2.29, 4.09, 11.52], [7.3, 5.14, 13.05], [14.34, 11.39, 9.02], [7.86, 8.17, 8.03], [7.34, 4.79, 9.64], [12.94, 14.64, 10.4], [3.92, 11.69, 14.21], [12.44, 7.61, 5.04], [5.99, 2.17, 7.09], [1.6, 8.26, 0.97], [1.87, 0.62, 9.53], [7.08, 13.41, 0.51], [5.52, 5.17, 1.61], [9.11, 5.46, 2.7], [4.73, 8.73, 1.64], [7.19, 13.28, 7.99]], "Si": [[4.83, 11.01, 1.5], [4.28, 3.44, 6.27], [9.27, 4.17, 13.73], [3.01, 8.64, 10.27], [6.73, 4.28, 7.51], [3.96, 11.83, 5.0], [0.66, 2.1, 2.14], [0.22, 9.53, 10.19], [5.02, 8.57, 3.92], [8.73, 6.07, 8.32], [9.81, 8.65, 9.1]]}}, "density": {"method": "The volume that VASP's r²SCAN+rVV10 gave after the learned potential's quench.", "known_error": "It was about 4% under the measured density in 32 chalcogenide glasses and films.", "g_per_cm3": 3.82}, "thermal_conductivity": {"method": "Calculated by the harmonic theory of Allen and Feldman, in r²SCAN+rVV10 without spin, by our plane-wave PAW DFT code. That relaxed the cell's atoms again at its volume, to 0.003 eV/Å, and found its force constants by perturbation theory, at 300 eV and Γ. They were interpolated to 4×4×4 wavevectors, with the long-ranged forces of the Born charges. A mode's diffusivity sums its couplings to the others by the heat flux, and we gave that sum's delta function a Gaussian's standard deviation of 0.39 meV, which is four spacings of the lower half of the modes. The modes have Bose–Einstein statistics, and the structure is frozen at every temperature. Anharmonicity, the long free paths of sound waves, any electrons' heat and a film's interfaces are left out.", "known_error": "It usually reads low, and it failed its check on changes. For about 35 chalcogenide glasses and films at room temperature, it gave a median of about 0.75 of the measured value, and 0.6 to 1.15 for eight in ten. Most bulk selenides read about 0.7, as did Ge₂Sb₂Te₅, the best-measured film, while one laboratory's films and two Te-rich glasses mostly read high. It followed the changes among bulk Ge–Ga–Se glasses, but among like tellurides it did worse than assuming none. Other temperatures are unchecked, and many such glasses soften or crystallise below 600 K.", "at_300_k_w_per_m_k": 0.127, "along_x_y_and_z_at_300_k_w_per_m_k": [0.126, 0.127, 0.129], "by_temperature_w_per_m_k": {"100 K": 0.115, "150 K": 0.122, "200 K": 0.125, "250 K": 0.126, "300 K": 0.127, "400 K": 0.128, "500 K": 0.129, "600 K": 0.129}}, "dielectric_response": {"method": "Perturbation theory in r²SCAN+rVV10 by our DFT code, on one shifted k-point, with the ions' part from the harmonic modes at Γ. One soft mode can dominate that part in a cell.", "known_error": "These weren't checked against measurements, and defect levels in a quenched cell's gap can inflate them. In 99 chalcogenide cells the electronic constant was a median 6% above that of a method in VASP, and the static one 9%.", "electronic_dielectric_constant": 5.95, "static_dielectric_constant": 7.1, "mean_born_charges_e": {"As": 1.6, "Se": -0.42, "Si": 2.28}}, "run_times": ["r²SCAN+rVV10 relaxation, perturbation theory with a field and Allen–Feldman sums in our DFT code (100 atoms): 1,182 s on 16 vCPUs (AMD EPYC)."]}